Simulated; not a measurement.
{"formula": "CsAuF4", "space_group": "Immm", "property": "infrared spectrum", "method": {"name": "r²SCAN, from the harmonic vibrations at Γ and the Born charges", "program": "dft", "known_error": "In our tests of r²SCAN on 200 measured infrared and Raman lines of 41 crystals, half of the frequencies were within 1.6% and nine in ten within 7%, soft ones worst, but no intensity was compared with a measurement."}, "notes": ["By symmetry, the optical modes are 5Ag + 2B1g + 3B2g + 5B3g, seen in Raman spectra alone; 6B1u + 6B2u + 5B3u, seen in infrared spectra alone; and Au, seen in neither.", "Only a few kinds of bond are examined in naming a mode's motion, so it may also stretch others.", "The lines are at their harmonic, transverse frequencies. Stability away from Γ wasn't calculated. Intensities are areas, averaged over directions and for a mole of the formula as it's written. A relative one has the largest as 100, and is null where symmetry forbids the line. Brackets give the direction of the field that is absorbed. Only the main shares of the kinetic energy are given.", "The values leave out spin–orbit coupling.", "The remaining notes are on the crystal's structure and ground state.", "In our tests on compounds of Rh, Ir, Pd, Pt or Au with oxygen or a halogen, the gap in r²SCAN was typically 30 to 50% narrower than HSE06's, which may itself be too wide.", "With spin–orbit coupling a gap in r²SCAN is usually too narrow, so it needn't be nearer the real one than the gap without."], "values": {"infrared_active_lines": 17, "strongest_line_cm-1": 576, "its_intensity_km_per_mol": 318, "total_intensity_km_per_mol": 808, "highest_polar_longitudinal_frequency_cm-1": 627, "lines": [{"frequency_cm-1": 41, "symmetry": "B3g", "relative_intensity": null, "raman_active": true, "kinetic_energy": "F 85%", "motion": "turns AuF₄ groups"}, {"frequency_cm-1": 46, "symmetry": "B2u (∥ b)", "relative_intensity": 0, "raman_active": false, "kinetic_energy": "Au 67%, F 27%", "motion": "shifts AuF₄ groups"}, {"frequency_cm-1": 54, "symmetry": "B1g", "relative_intensity": null, "raman_active": true, "kinetic_energy": "F 100%", "motion": "turns AuF₄ groups"}, {"frequency_cm-1": 56, "symmetry": "B2g", "relative_intensity": null, "raman_active": true, "kinetic_energy": "Cs 97%"}, {"frequency_cm-1": 56, "symmetry": "B3u (∥ a)", "relative_intensity": 5, "raman_active": false, "kinetic_energy": "Cs 61%, Au 31%"}, {"frequency_cm-1": 60, "symmetry": "B2u (∥ b)", "relative_intensity": 5, "raman_active": false, "kinetic_energy": "Cs 61%, Au 28%"}, {"frequency_cm-1": 65, "symmetry": "B1u (∥ c)", "relative_intensity": 0, "raman_active": false, "kinetic_energy": "Au 75%, F 25%", "motion": "shifts AuF₄ groups"}, {"frequency_cm-1": 66, "symmetry": "B3u (∥ a)", "relative_intensity": 0, "raman_active": false, "kinetic_energy": "Au 77%, F 17%", "motion": "shifts AuF₄ groups"}, {"frequency_cm-1": 67, "symmetry": "B3g", "relative_intensity": null, "raman_active": true, "kinetic_energy": "Cs 73%, F 27%"}, {"frequency_cm-1": 72, "symmetry": "Ag", "relative_intensity": null, "raman_active": true, "kinetic_energy": "Cs 100%"}, {"frequency_cm-1": 90, "symmetry": "B1u (∥ c)", "relative_intensity": 9, "raman_active": false, "kinetic_energy": "Cs 66%, Au 24%"}, {"frequency_cm-1": 95, "symmetry": "B3g", "relative_intensity": null, "raman_active": true, "kinetic_energy": "F 88%", "motion": "turns AuF₄ groups"}, {"frequency_cm-1": 95, "symmetry": "B2g", "relative_intensity": null, "raman_active": true, "kinetic_energy": "F 100%", "motion": "turns AuF₄ groups"}, {"frequency_cm-1": 117, "symmetry": "B2g", "relative_intensity": null, "raman_active": true, "kinetic_energy": "F 97%", "motion": "turns AuF₄ groups"}, {"frequency_cm-1": 148, "symmetry": "B1g", "relative_intensity": null, "raman_active": true, "kinetic_energy": "F 100%", "motion": "turns AuF₄ groups"}, {"frequency_cm-1": 205, "symmetry": "Au", "relative_intensity": null, "raman_active": false, "kinetic_energy": "F 100%", "motion": "bends AuF₄ groups"}, {"frequency_cm-1": 211, "symmetry": "Ag", "relative_intensity": null, "raman_active": true, "kinetic_energy": "F 100%", "motion": "bends AuF₄ groups"}, {"frequency_cm-1": 211, "symmetry": "B3u (∥ a)", "relative_intensity": 4, "raman_active": false, "kinetic_energy": "F 90%", "motion": "bends AuF₄ groups"}, {"frequency_cm-1": 221, "symmetry": "B3g", "relative_intensity": null, "raman_active": true, "kinetic_energy": "F 100%", "motion": "bends AuF₄ groups"}, {"frequency_cm-1": 224, "symmetry": "B3u (∥ a)", "relative_intensity": 16, "raman_active": false, "kinetic_energy": "F 80%, Au 19%", "motion": "bends AuF₄ groups"}, {"frequency_cm-1": 235, "symmetry": "B2u (∥ b)", "relative_intensity": 2, "raman_active": false, "kinetic_energy": "F 88%", "motion": "bends AuF₄ groups"}, {"frequency_cm-1": 246, "symmetry": "B2u (∥ b)", "relative_intensity": 2, "raman_active": false, "kinetic_energy": "F 90%", "motion": "bends AuF₄ groups"}, {"frequency_cm-1": 255, "symmetry": "B1u (∥ c)", "relative_intensity": 3, "raman_active": false, "kinetic_energy": "F 89%", "motion": "bends AuF₄ groups"}, {"frequency_cm-1": 255, "symmetry": "B3u (∥ a)", "relative_intensity": 0, "raman_active": false, "kinetic_energy": "F 85%", "motion": "bends AuF₄ groups"}, {"frequency_cm-1": 268, "symmetry": "B1u (∥ c)", "relative_intensity": 2, "raman_active": false, "kinetic_energy": "F 93%", "motion": "bends AuF₄ groups"}, {"frequency_cm-1": 549, "symmetry": "B3g", "relative_intensity": null, "raman_active": true, "kinetic_energy": "F 100%", "motion": "stretches Au–F antisymmetrically"}, {"frequency_cm-1": 550, "symmetry": "Ag", "relative_intensity": null, "raman_active": true, "kinetic_energy": "F 100%", "motion": "stretches Au–F antisymmetrically"}, {"frequency_cm-1": 574, "symmetry": "Ag", "relative_intensity": null, "raman_active": true, "kinetic_energy": "F 100%", "motion": "stretches Au–F symmetrically"}, {"frequency_cm-1": 576, "symmetry": "B2u (∥ b)", "relative_intensity": 100, "raman_active": false, "kinetic_energy": "F 83%, Au 17%", "motion": "stretches Au–F antisymmetrically"}, {"frequency_cm-1": 577, "symmetry": "B1u (∥ c)", "relative_intensity": 42, "raman_active": false, "kinetic_energy": "F 82%, Au 18%", "motion": "stretches Au–F antisymmetrically"}, {"frequency_cm-1": 582, "symmetry": "Ag", "relative_intensity": null, "raman_active": true, "kinetic_energy": "F 100%", "motion": "stretches Au–F symmetrically"}, {"frequency_cm-1": 585, "symmetry": "B1u (∥ c)", "relative_intensity": 57, "raman_active": false, "kinetic_energy": "F 83%, Au 17%", "motion": "stretches Au–F antisymmetrically"}, {"frequency_cm-1": 586, "symmetry": "B2u (∥ b)", "relative_intensity": 6, "raman_active": false, "kinetic_energy": "F 82%, Au 18%", "motion": "stretches Au–F antisymmetrically"}]}, "structure": {"cell": {"a": 5.384, "b": 6.64, "c": 12.676}, "sites": [["Cs", "4i", 0, 0, 0.2162], ["Au", "2b", 0, 0.5, 0.5], ["Au", "2d", 0.5, 0, 0.5], ["F", "4g", 0, 0.2095, 0], ["F", "4j", 0.5, 0, 0.3472], ["F", "8l", 0, 0.2983, 0.3899]], "relaxed_in": "r²SCAN", "starting_structure": "a calculated one from the Materials Project"}, "ground_state": {"method": "r²SCAN", "program": "dft", "energy_above_hull_meV_per_atom": 0, "magnetic_order": "none"}, "notes_on_the_results": {"notes": ["The Born charges, as means over directions and each element's atoms, are 1.42 for Cs, 2.19 for Au and −0.90 for F. A line's dipole needn't follow from the mean Born charges, since their principal values run from 0.69 to 3.16 for Au and from −1.75 to −0.46 for F."]}, "run_times": {"this_property": ["r²SCAN DFPT Γ-point phonons, permittivity and Born charges with their ground state (12 atoms, 48 k-points, further k-points of its own for the field's response): 26 s on 16 vCPUs (AMD EPYC)."]}}